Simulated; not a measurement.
{"formula": "InGa7N8", "space_group": "Cm", "property": "core-level binding energy in X-ray photoemission", "of": {"line": "In 3d5/2"}, "method": {"name": "HSE06 without the valence electrons' spin–orbit coupling, with a core electron taken out of one atom in a supercell of 64 atoms, and the valence electrons relaxed (ΔSCF)", "program": "dft", "known_error": "In our tests without moments, this calculation in HSE06 put 15 measured lines of elements past Ti too low by 0.4 to 2.8 eV, so only differences between one element's crystals should be set against measurements."}, "notes": ["The hole leaves the supercell charged. The DFT code adds 0.40 eV for its periodic images, with the electrons' permittivity of 5.6 to 5.8 that it gives in r²SCAN.", "Counted from the valence band's top, an energy tells as much of that top as of the atom's charge, and a spectrum that is counted from the Fermi level would lie higher.", "The energies are the calculation's own, with no measured line to set their scale. In the supercell, the DFT code's search for a lower state of the electrons was off. Satellites, vibrations and surfaces are left out.", "The remaining notes are on the crystal's structure and ground state.", "The gap in r²SCAN is typically 20 to 30% too narrow, by our tests."], "values": {"binding_energy_from_the_valence_band_top_eV": 439.93, "counted_from": "the valence band's top"}, "structure": {"cell": {"a": 10.509, "b": 6.455, "c": 7.669, "beta": 133.15}, "sites": [["In", "2a", 0, 0, 0], ["Ga", "2a", 0.0865, 0, 0.6668], ["Ga", "2a", 0.501, 0, 0.0054], ["Ga", "2a", 0.578, 0, 0.6665], ["Ga", "4b", 0.2498, 0.2524, 0.5026], ["Ga", "4b", 0.3363, 0.2496, 0.1729], ["N", "2a", 0.2018, 0, 0.0009], ["N", "2a", 0.2747, 0, 0.6686], ["N", "2a", 0.69, 0, 0.0039], ["N", "2a", 0.7544, 0, 0.6489], ["N", "4b", 0.0246, 0.2636, 0.1807], ["N", "4b", 0.4376, 0.2522, 0.5038]], "relaxed_in": "r²SCAN", "starting_structure": "an ordered model of a disordered alloy, made by putting other elements into a structure from the Materials Project or the Crystallography Open Database and relaxing it with the learned potential PET-OMat"}, "ground_state": {"method": "r²SCAN", "program": "dft", "energy_above_hull_meV_per_atom": 30, "magnetic_order": "none"}, "notes_on_the_results": {"notes": ["The same calculation in plain r²SCAN gives 442.82 eV. Part of that difference is the core's own, and alike in all of the element's crystals."]}, "run_times": {"this_property": ["HSE06 single point (16 atoms, 32 k-points): 28 s on 16 vCPUs (AMD EPYC).", "r²SCAN DFPT permittivity and Born charges with their ground state (16 atoms, 100 k-points, further k-points of its own for the field's response): 80 s on 16 vCPUs (AMD EPYC).", "pydefect, image-charge correction: 1 s on 4 vCPUs (Intel Xeon).", "HSE06 ΔSCF core-level binding energy from a ground state and a spin-polarised core-hole run (64 atoms, 2×2×2 k-mesh): 14 min on 32 vCPUs (AMD EPYC).", "r²SCAN single point (16 atoms, 32 k-points): 12 s on 4 vCPUs (AMD EPYC).", "r²SCAN ΔSCF core-level binding energy from a ground state and a spin-polarised core-hole run (64 atoms, 2×2×2 k-mesh): 59 s on 16 vCPUs (AMD EPYC).", "Together these used 8.1 vCPU-hours."]}}